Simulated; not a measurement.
{"material": "amorphous La₀.₇Ti₀.₃O₁N₀.₄₃ on GaN", "family": "amorphous insulators on GaN and silicon carbide", "design": {"channel": "GaN", "host": "La", "guest": "Ti", "share": 0.3, "nitrogen": 0.3}, "what": "one periodic stack of amorphous La₀.₇Ti₀.₃O₁N₀.₄₃ and GaN(0001), with two interfaces", "formula": "Ga120La28Ti12H18N140O45", "method": "Quenched from the melt with the learned potential PET-MAD, and partly relaxed in r²SCAN with the channel's inner planes held. The barriers use this stack's line-up, HSE06 edges for the channel, and dielectric-dependent PBE0 edges for the vibrating glass. The channel is two mirrored halves, whose backs are capped with hydrogen and face each other across a gap.", "check_against_measurements": {"summary": "Barriers for holes were compared with 18 photoemission values from three groups, mostly of simple oxides on GaN. A change of insulator within one group's values was 0.63 eV off, against 1.03 eV for predicting no change, but among the metal oxides alone it was hardly better than predicting no change. Barriers for electrons failed the same check (1.6 eV off, no better than no change), and oxynitrides, the interface's own dipole and the other properties are unchecked.", "properties": {"barrier for holes": {"bar": "missed, with an error in a change of 0.63 eV, where 0.5 was allowed and predicting no change gives 1.03", "least_change_taken_as_resolved": "0.65 eV"}}, "failed": {"barrier for electrons": "an error in a change of 1.63 eV, against a bar of 0.50 and 1.60 for predicting no change"}}, "known_limit": "Against 12 measured cases on GaN and SiC, ten of this method's conduction edges were within about 0.8 eV, as often high as low. MgO's was about 3 eV too low, and that of an oxide of Al and Ti 1.5 eV too high. So a change in the barrier for electrons between insulators was no better than predicting none.", "caveats": ["By our own rule, a cell is partly crystallised if its cations' strongest Bragg peak is over half a perfect crystal's. Glassy ones have 0.15 to 0.4 of it, and some lie between.", "The hybrid's gaps of these glasses can miss those of real films by about 2 eV either way. Silica's is 9.9 eV against a measured 8.9 (Afanas'ev and Stesmans, 2000), and MgO's barriers on GaN are 2.3 eV for holes and 0.1 for electrons, against a measured 1.2 and 2.8 (Supardan and colleagues, 2019)."], "against_photoemission": "This very pair wasn't compared. In the check's La₂O₃ on GaN, the barrier for holes is 0.97 eV below one group's measured value. Nitrogen moves the valence edge, and this design may miss by another amount.", "quench_ps": 13.8, "partly_crystallised": false, "strongest_bragg_peak_of_the_cations": 0.208, "barriers_ev": {"electrons": 0.725, "holes": -0.275}, "r2scan_gap_at_one_k_point_ev": 1.69, "largest_force_left_ev_angstrom": 0.224, "structure_from_learned_potential": {"lattice_angstrom": [[9.567, 5.524, 0.0], [-9.567, 5.524, 0.0], [0.0, 0.0, 47.22]], "sites_fractional": [["Ga", 0.0066, 0.5, 0.5979], ["Ga", 0.1895, 0.8351, 0.5922], ["Ga", 0.0114, 0.0023, 0.588], ["Ga", 0.1699, 0.3329, 0.5953], ["Ga", 0.3315, 0.6843, 0.5936], ["Ga", 0.3342, 0.163, 0.5953], ["Ga", 0.5078, 0.5116, 0.5948], ["Ga", 0.6711, 0.826, 0.5867], ["Ga", 0.4833, 0.9817, 0.5946], ["Ga", 0.6655, 0.3289, 0.597], ["Ga", 0.8459, 0.6681, 0.5966], ["Ga", 0.8272, 0.1634, 0.5939], ["N", 0.1593, 0.6592, 0.5781], ["N", 0.3388, 0.0069, 0.5774], ["N", 0.172, 0.1714, 0.5793], ["N", 0.3345, 0.5085, 0.5829], ["N", 0.51, 0.8328, 0.5786], ["N", 0.5006, 0.3374, 0.5828], ["N", 0.6804, 0.6661, 0.579], ["N", 0.8386, 0.9985, 0.5818], ["N", 0.6562, 0.1563, 0.5824], ["N", 0.8361, 0.4951, 0.5828], ["N", 0.0133, 0.8351, 0.5818], ["N", 0.9992, 0.3282, 0.5815], ["Ga", 0.1646, 0.6644, 0.5381], ["Ga", 0.3339, 0.0014, 0.5377], ["Ga", 0.1696, 0.1693, 0.5382], ["Ga", 0.3333, 0.5014, 0.5401], ["Ga", 0.4995, 0.8335, 0.5376], ["Ga", 0.5004, 0.3334, 0.5404], ["Ga", 0.6682, 0.6642, 0.538], ["Ga", 0.8343, 0.0017, 0.5379], ["Ga", 0.664, 0.1656, 0.5401], ["Ga", 0.8343, 0.4986, 0.5408], ["Ga", 0.0013, 0.8311, 0.539], ["Ga", 0.0008, 0.3344, 0.54], ["N", 0.0, 0.5, 0.5256], ["N", 0.1667, 0.8333, 0.5256], ["N", 0.0, 0.0, 0.5256], ["N", 0.1667, 0.3333, 0.5256], ["N", 0.3333, 0.6667, 0.5256], ["N", 0.3333, 0.1667, 0.5256], ["N", 0.5, 0.5, 0.5256], ["N", 0.6667, 0.8333, 0.5256], ["N", 0.5, 0.0, 0.5256], ["N", 0.6667, 0.3333, 0.5256], ["N", 0.8333, 0.6667, 0.5256], ["N", 0.8333, 0.1667, 0.5256], ["Ga", 0.0, 0.5, 0.4842], ["Ga", 0.1667, 0.8333, 0.4842], ["Ga", 0.0, 0.0, 0.4842], ["Ga", 0.1667, 0.3333, 0.4842], ["Ga", 0.3333, 0.6667, 0.4842], ["Ga", 0.3333, 0.1667, 0.4842], ["Ga", 0.5, 0.5, 0.4842], ["Ga", 0.6667, 0.8333, 0.4842], ["Ga", 0.5, 0.0, 0.4842], ["Ga", 0.6667, 0.3333, 0.4842], ["Ga", 0.8333, 0.6667, 0.4842], ["Ga", 0.8333, 0.1667, 0.4842], ["N", 0.1667, 0.6667, 0.4706], ["N", 0.3333, 1.0, 0.4706], ["N", 0.1667, 0.1667, 0.4706], ["N", 0.3333, 0.5, 0.4706], ["N", 0.5, 0.8333, 0.4706], ["N", 0.5, 0.3333, 0.4706], ["N", 0.6667, 0.6667, 0.4706], ["N", 0.8333, 1.0, 0.4706], ["N", 0.6667, 0.1667, 0.4706], ["N", 0.8333, 0.5, 0.4706], ["N", 0.0, 0.8333, 0.4706], ["N", 1.0, 0.3333, 0.4706], ["Ga", 0.1667, 0.6667, 0.4292], ["Ga", 0.3333, 1.0, 0.4292], ["Ga", 0.1667, 0.1667, 0.4292], ["Ga", 0.3333, 0.5, 0.4292], ["Ga", 0.5, 0.8333, 0.4292], ["Ga", 0.5, 0.3333, 0.4292], ["Ga", 0.6667, 0.6667, 0.4292], ["Ga", 0.8333, 1.0, 0.4292], ["Ga", 0.6667, 0.1667, 0.4292], ["Ga", 0.8333, 0.5, 0.4292], ["Ga", 0.0, 0.8333, 0.4292], ["Ga", 1.0, 0.3333, 0.4292], ["N", 0.0, 0.5, 0.4156], ["N", 0.1667, 0.8333, 0.4156], ["N", 0.0, 0.0, 0.4156], ["N", 0.1667, 0.3333, 0.4156], ["N", 0.3333, 0.6667, 0.4156], ["N", 0.3333, 0.1667, 0.4156], ["N", 0.5, 0.5, 0.4156], ["N", 0.6667, 0.8333, 0.4156], ["N", 0.5, 0.0, 0.4156], ["N", 0.6667, 0.3333, 0.4156], ["N", 0.8333, 0.6667, 0.4156], ["N", 0.8333, 0.1667, 0.4156], ["Ga", 0.0, 0.5, 0.3742], ["Ga", 0.1667, 0.8333, 0.3742], ["Ga", 0.0, 0.0, 0.3742], ["Ga", 0.1667, 0.3333, 0.3742], ["Ga", 0.3333, 0.6667, 0.3742], ["Ga", 0.3333, 0.1667, 0.3742], ["Ga", 0.5, 0.5, 0.3742], ["Ga", 0.6667, 0.8333, 0.3742], ["Ga", 0.5, 0.0, 0.3742], ["Ga", 0.6667, 0.3333, 0.3742], ["Ga", 0.8333, 0.6667, 0.3742], ["Ga", 0.8333, 0.1667, 0.3742], ["N", 0.1667, 0.6667, 0.3606], ["N", 0.3333, 1.0, 0.3606], ["N", 0.1667, 0.1667, 0.3606], ["N", 0.3333, 0.5, 0.3606], ["N", 0.5, 0.8333, 0.3606], ["N", 0.5, 0.3333, 0.3606], ["N", 0.6667, 0.6667, 0.3606], ["N", 0.8333, 1.0, 0.3606], ["N", 0.6667, 0.1667, 0.3606], ["N", 0.8333, 0.5, 0.3606], ["N", 0.0, 0.8333, 0.3606], ["N", 1.0, 0.3333, 0.3606], ["H", 0.3333, 1.0, 0.339], ["H", 0.1667, 0.1667, 0.339], ["H", 0.3333, 0.5, 0.339], ["H", 0.5, 0.8333, 0.339], ["H", 0.6667, 0.6667, 0.339], ["H", 0.6667, 0.1667, 0.339], ["H", 0.8333, 0.5, 0.339], ["H", 0.0, 0.8333, 0.339], ["H", 1.0, 0.3333, 0.339], ["Ga", 0.0028, 0.4987, 0.0013], ["Ga", 0.1661, 0.8354, 0.9983], ["Ga", 0.9974, 0.0013, 0.0007], ["Ga", 0.1617, 0.3287, 0.0011], ["Ga", 0.334, 0.6629, 0.9963], ["Ga", 0.3317, 0.1675, 0.9982], ["Ga", 0.5059, 0.5003, 0.0012], ["Ga", 0.6639, 0.8299, 0.0003], ["Ga", 0.4955, 0.9926, 0.9987], ["Ga", 0.6611, 0.3277, 0.9993], ["Ga", 0.8343, 0.6653, 0.0013], ["Ga", 0.8301, 0.1645, 0.0086], ["N", 0.1701, 0.6689, 0.0124], ["N", 0.3328, 0.0001, 0.0127], ["N", 0.1655, 0.1643, 0.0138], ["N", 0.3328, 0.4974, 0.0125], ["N", 0.4964, 0.8291, 0.0132], ["N", 0.4986, 0.3303, 0.0141], ["N", 0.6695, 0.6677, 0.0145], ["N", 0.8306, 0.9976, 0.0149], ["N", 0.6611, 0.1612, 0.0138], ["N", 0.8304, 0.4948, 0.0138], ["N", 0.9997, 0.8347, 0.0131], ["N", 0.998, 0.3306, 0.0155], ["Ga", 0.1687, 0.6683, 0.0542], ["Ga", 0.3331, 0.0001, 0.0542], ["Ga", 0.1675, 0.1664, 0.055], ["Ga", 0.3338, 0.5009, 0.0544], ["Ga", 0.4988, 0.8325, 0.0545], ["Ga", 0.4994, 0.3326, 0.055], ["Ga", 0.6671, 0.6667, 0.0555], ["Ga", 0.8331, 0.9976, 0.0564], ["Ga", 0.6635, 0.166, 0.0559], ["Ga", 0.8326, 0.499, 0.055], ["Ga", 0.0007, 0.8334, 0.0548], ["Ga", 0.0016, 0.3348, 0.0567], ["N", 0.0, 0.5, 0.0686], ["N", 0.1667, 0.8333, 0.0686], ["N", 0.0, 0.0, 0.0686], ["N", 0.1667, 0.3333, 0.0686], ["N", 0.3333, 0.6667, 0.0686], ["N", 0.3333, 0.1667, 0.0686], ["N", 0.5, 0.5, 0.0686], ["N", 0.6667, 0.8333, 0.0686], ["N", 0.5, 0.0, 0.0686], ["N", 0.6667, 0.3333, 0.0686], ["N", 0.8333, 0.6667, 0.0686], ["N", 0.8333, 0.1667, 0.0686], ["Ga", 0.0, 0.5, 0.11], ["Ga", 0.1667, 0.8333, 0.11], ["Ga", 0.0, 0.0, 0.11], ["Ga", 0.1667, 0.3333, 0.11], ["Ga", 0.3333, 0.6667, 0.11], ["Ga", 0.3333, 0.1667, 0.11], ["Ga", 0.5, 0.5, 0.11], ["Ga", 0.6667, 0.8333, 0.11], ["Ga", 0.5, 0.0, 0.11], ["Ga", 0.6667, 0.3333, 0.11], ["Ga", 0.8333, 0.6667, 0.11], ["Ga", 0.8333, 0.1667, 0.11], ["N", 0.1667, 0.6667, 0.1236], ["N", 0.3333, 1.0, 0.1236], ["N", 0.1667, 0.1667, 0.1236], ["N", 0.3333, 0.5, 0.1236], ["N", 0.5, 0.8333, 0.1236], ["N", 0.5, 0.3333, 0.1236], ["N", 0.6667, 0.6667, 0.1236], ["N", 0.8333, 1.0, 0.1236], ["N", 0.6667, 0.1667, 0.1236], ["N", 0.8333, 0.5, 0.1236], ["N", 0.0, 0.8333, 0.1236], ["N", 1.0, 0.3333, 0.1236], ["Ga", 0.1667, 0.6667, 0.165], ["Ga", 0.3333, 1.0, 0.165], ["Ga", 0.1667, 0.1667, 0.165], ["Ga", 0.3333, 0.5, 0.165], ["Ga", 0.5, 0.8333, 0.165], ["Ga", 0.5, 0.3333, 0.165], ["Ga", 0.6667, 0.6667, 0.165], ["Ga", 0.8333, 1.0, 0.165], ["Ga", 0.6667, 0.1667, 0.165], ["Ga", 0.8333, 0.5, 0.165], ["Ga", 0.0, 0.8333, 0.165], ["Ga", 1.0, 0.3333, 0.165], ["N", 0.0, 0.5, 0.1786], ["N", 0.1667, 0.8333, 0.1786], ["N", 0.0, 0.0, 0.1786], ["N", 0.1667, 0.3333, 0.1786], ["N", 0.3333, 0.6667, 0.1786], ["N", 0.3333, 0.1667, 0.1786], ["N", 0.5, 0.5, 0.1786], ["N", 0.6667, 0.8333, 0.1786], ["N", 0.5, 0.0, 0.1786], ["N", 0.6667, 0.3333, 0.1786], ["N", 0.8333, 0.6667, 0.1786], ["N", 0.8333, 0.1667, 0.1786], ["Ga", 0.0, 0.5, 0.22], ["Ga", 0.1667, 0.8333, 0.22], ["Ga", 0.0, 0.0, 0.22], ["Ga", 0.1667, 0.3333, 0.22], ["Ga", 0.3333, 0.6667, 0.22], ["Ga", 0.3333, 0.1667, 0.22], ["Ga", 0.5, 0.5, 0.22], ["Ga", 0.6667, 0.8333, 0.22], ["Ga", 0.5, 0.0, 0.22], ["Ga", 0.6667, 0.3333, 0.22], ["Ga", 0.8333, 0.6667, 0.22], ["Ga", 0.8333, 0.1667, 0.22], ["N", 0.1667, 0.6667, 0.2336], ["N", 0.3333, 1.0, 0.2336], ["N", 0.1667, 0.1667, 0.2336], ["N", 0.3333, 0.5, 0.2336], ["N", 0.5, 0.8333, 0.2336], ["N", 0.5, 0.3333, 0.2336], ["N", 0.6667, 0.6667, 0.2336], ["N", 0.8333, 1.0, 0.2336], ["N", 0.6667, 0.1667, 0.2336], ["N", 0.8333, 0.5, 0.2336], ["N", 0.0, 0.8333, 0.2336], ["N", 1.0, 0.3333, 0.2336], ["H", 0.3333, 1.0, 0.2552], ["H", 0.1667, 0.1667, 0.2552], ["H", 0.3333, 0.5, 0.2552], ["H", 0.5, 0.8333, 0.2552], ["H", 0.6667, 0.6667, 0.2552], ["H", 0.6667, 0.1667, 0.2552], ["H", 0.8333, 0.5, 0.2552], ["H", 0.0, 0.8333, 0.2552], ["H", 1.0, 0.3333, 0.2552], ["O", 0.0403, 0.3224, 0.742], ["La", 0.4115, 0.6879, 0.8714], ["La", 0.7844, 0.8153, 0.8654], ["O", 0.8819, 0.4855, 0.914], ["La", 0.2848, 0.9596, 0.8606], ["O", 0.8596, 0.8952, 0.7211], ["O", 0.1027, 0.7866, 0.8878], ["O", 0.3959, 0.8424, 0.9053], ["N", 0.7756, 0.4117, 0.6971], ["Ti", 0.5046, 0.8105, 0.9381], ["N", 0.5495, 0.2469, 0.7429], ["O", 0.5298, 0.5084, 0.9624], ["N", 0.0602, 0.4977, 0.6367], ["O", 0.6691, 0.5587, 0.7333], ["Ti", 0.2022, 0.3632, 0.8773], ["La", 0.1677, 0.6877, 0.9291], ["O", 0.1592, 0.333, 0.8394], ["La", 0.2347, 0.9004, 0.6593], ["O", 0.5877, 0.6654, 0.8366], ["N", 0.8784, 0.484, 0.7578], ["N", 0.2807, 0.0982, 0.6324], ["La", 0.3611, 0.9083, 0.7281], ["O", 0.1574, 0.8496, 0.9589], ["La", 0.5653, 0.8936, 0.8089], ["Ti", 0.36, 0.6096, 0.7297], ["O", 0.3843, 0.6504, 0.7949], ["O", 0.3931, 0.4516, 0.8851], ["O", 0.3925, 0.4832, 0.7507], ["O", 0.4487, 0.1284, 0.9069], ["La", 0.4228, 0.1632, 0.7883], ["O", 0.862, 0.6844, 0.6346], ["Ti", 0.8699, 0.5579, 0.7939], ["O", 0.6876, 0.8583, 0.771], ["O", 0.8044, 0.2846, 0.8636], ["O", 0.9786, 0.0195, 0.9616], ["Ti", 0.8163, 0.9547, 0.9383], ["La", 0.0046, 0.1454, 0.712], ["N", 0.5809, 0.7546, 0.9073], ["O", 0.1228, 0.76, 0.7005], ["N", 0.7214, 0.155, 0.8085], ["O", 0.4329, 0.3823, 0.8051], ["La", 0.3336, 0.4188, 0.9385], ["La", 0.6889, 0.6322, 0.9265], ["N", 0.337, 0.1753, 0.9579], ["La", 0.1329, 0.0047, 0.9298], ["O", 0.6603, 0.3243, 0.6363], ["La", 0.0444, 0.502, 0.7087], ["La", 0.9807, 0.3106, 0.9273], ["O", 0.9825, 0.1649, 0.7913], ["O", 0.7424, 0.5861, 0.8766], ["O", 0.9548, 0.9687, 0.8364], ["Ti", 0.7095, 0.4168, 0.7333], ["La", 0.9156, 0.1566, 0.8369], ["O", 0.8246, 0.172, 0.633], ["La", 0.5377, 0.4351, 0.8497], ["La", 0.3449, 0.5482, 0.6549], ["N", 0.3506, 0.6608, 0.9554], ["La", 0.2286, 0.7436, 0.7919], ["N", 0.1693, 0.3075, 0.6362], ["La", 0.9452, 0.741, 0.7309], ["La", 0.2185, 0.3639, 0.7871], ["O", 0.2356, 0.1764, 0.7657], ["La", 0.8245, 0.2296, 0.7639], ["Ti", 0.6909, 0.8872, 0.7326], ["O", 0.0209, 0.6126, 0.818], ["O", 0.4922, 0.9929, 0.9585], ["Ti", 0.4858, 0.1562, 0.9448], ["N", 0.1584, 0.4903, 0.8921], ["O", 0.2244, 0.9763, 0.8153], ["O", 0.129, 0.2184, 0.9029], ["N", 0.6677, 0.8343, 0.9608], ["N", 0.2604, 0.502, 0.7001], ["La", 0.3866, 0.3111, 0.7201], ["O", 0.5036, 0.1772, 0.8428], ["O", 0.7535, 0.0729, 0.7249], ["Ti", 0.0029, 0.3166, 0.645], ["O", 0.4375, 0.0183, 0.6852], ["O", 0.9478, 0.2778, 0.6827], ["O", 0.8517, 0.71, 0.7846], ["O", 0.3645, 0.8304, 0.8402], ["Ti", 0.2651, 0.2232, 0.6564], ["La", 0.6837, 0.5193, 0.66], ["N", 0.7864, 0.0896, 0.9227], ["N", 0.9966, 0.4825, 0.9621], ["O", 0.1373, 0.3195, 0.9625], ["O", 0.8843, 0.8683, 0.9137], ["N", 0.5123, 0.7849, 0.7185], ["N", 0.4214, 0.375, 0.6713], ["O", 0.233, 0.6582, 0.7436], ["O", 0.1882, 0.1277, 0.691], ["O", 0.5443, 0.5909, 0.6306], ["O", 0.8434, 0.6452, 0.962], ["La", 0.5845, 0.6059, 0.7828], ["O", 0.6828, 0.9584, 0.855], ["Ti", 0.8359, 0.477, 0.951], ["La", 0.0383, 0.9674, 0.7911], ["La", 0.6785, 0.1904, 0.6735], ["N", 0.6613, 0.3118, 0.9584], ["O", 0.4341, 0.9513, 0.7769], ["Ti", 0.6902, 0.2627, 0.8326], ["La", 0.6207, 0.0626, 0.8908], ["La", 0.9367, 0.5562, 0.8673], ["N", 0.7271, 0.4376, 0.8185], ["O", 0.1334, 0.8561, 0.7587], ["N", 0.3363, 0.8307, 0.6207]]}, "structure_after_r2scan": {"lattice_angstrom": [[9.567, 5.524, 0.0], [-9.567, 5.524, 0.0], [0.0, 0.0, 47.22]], "sites_fractional": [["Ga", 0.006, 0.4983, 0.5981], ["Ga", 0.1877, 0.8329, 0.5917], ["Ga", 0.0066, 0.9985, 0.5893], ["Ga", 0.1672, 0.3299, 0.5946], ["Ga", 0.3324, 0.6851, 0.5921], ["Ga", 0.3312, 0.1616, 0.5956], ["Ga", 0.5079, 0.5162, 0.5938], ["Ga", 0.6571, 0.8051, 0.5948], ["Ga", 0.4837, 0.9791, 0.5943], ["Ga", 0.665, 0.3287, 0.598], ["Ga", 0.8442, 0.6658, 0.5956], ["Ga", 0.8256, 0.1583, 0.595], ["N", 0.1579, 0.6572, 0.5778], ["N", 0.3386, 0.0062, 0.5777], ["N", 0.1682, 0.1674, 0.5793], ["N", 0.3322, 0.5063, 0.5823], ["N", 0.5114, 0.8316, 0.5784], ["N", 0.4993, 0.338, 0.5836], ["N", 0.6811, 0.6616, 0.5778], ["N", 0.8292, 0.9874, 0.5839], ["N", 0.6569, 0.1566, 0.5829], ["N", 0.8359, 0.493, 0.5829], ["N", 0.013, 0.8336, 0.5816], ["N", 0.9961, 0.325, 0.5815], ["Ga", 0.1644, 0.6643, 0.5379], ["Ga", 0.3343, 0.0016, 0.538], ["Ga", 0.1684, 0.1682, 0.5385], ["Ga", 0.333, 0.501, 0.54], ["Ga", 0.5019, 0.8339, 0.5382], ["Ga", 0.5006, 0.3341, 0.5409], ["Ga", 0.6687, 0.6663, 0.5381], ["Ga", 0.831, 0.9982, 0.5398], ["Ga", 0.6642, 0.1655, 0.5406], ["Ga", 0.8341, 0.4986, 0.541], ["Ga", 0.0011, 0.8314, 0.5392], ["Ga", 0.9999, 0.3336, 0.5402], ["N", 0.0, 0.5, 0.5256], ["N", 0.1667, 0.8333, 0.5256], ["N", 0.0, 0.0, 0.5256], ["N", 0.1667, 0.3333, 0.5256], ["N", 0.3333, 0.6667, 0.5256], ["N", 0.3333, 0.1667, 0.5256], ["N", 0.5, 0.5, 0.5256], ["N", 0.6667, 0.8333, 0.5256], ["N", 0.5, 0.0, 0.5256], ["N", 0.6667, 0.3333, 0.5256], ["N", 0.8333, 0.6667, 0.5256], ["N", 0.8333, 0.1667, 0.5256], ["Ga", 0.0, 0.5, 0.4842], ["Ga", 0.1667, 0.8333, 0.4842], ["Ga", 0.0, 0.0, 0.4842], ["Ga", 0.1667, 0.3333, 0.4842], ["Ga", 0.3333, 0.6667, 0.4842], ["Ga", 0.3333, 0.1667, 0.4842], ["Ga", 0.5, 0.5, 0.4842], ["Ga", 0.6667, 0.8333, 0.4842], ["Ga", 0.5, 0.0, 0.4842], ["Ga", 0.6667, 0.3333, 0.4842], ["Ga", 0.8333, 0.6667, 0.4842], ["Ga", 0.8333, 0.1667, 0.4842], ["N", 0.1667, 0.6667, 0.4706], ["N", 0.3333, 1.0, 0.4706], ["N", 0.1667, 0.1667, 0.4706], ["N", 0.3333, 0.5, 0.4706], ["N", 0.5, 0.8333, 0.4706], ["N", 0.5, 0.3333, 0.4706], ["N", 0.6667, 0.6667, 0.4706], ["N", 0.8333, 1.0, 0.4706], ["N", 0.6667, 0.1667, 0.4706], ["N", 0.8333, 0.5, 0.4706], ["N", 0.0, 0.8333, 0.4706], ["N", 1.0, 0.3333, 0.4706], ["Ga", 0.1667, 0.6667, 0.4292], ["Ga", 0.3333, 1.0, 0.4292], ["Ga", 0.1667, 0.1667, 0.4292], ["Ga", 0.3333, 0.5, 0.4292], ["Ga", 0.5, 0.8333, 0.4292], ["Ga", 0.5, 0.3333, 0.4292], ["Ga", 0.6667, 0.6667, 0.4292], ["Ga", 0.8333, 1.0, 0.4292], ["Ga", 0.6667, 0.1667, 0.4292], ["Ga", 0.8333, 0.5, 0.4292], ["Ga", 0.0, 0.8333, 0.4292], ["Ga", 1.0, 0.3333, 0.4292], ["N", 0.0, 0.5, 0.4156], ["N", 0.1667, 0.8333, 0.4156], ["N", 0.0, 0.0, 0.4156], ["N", 0.1667, 0.3333, 0.4156], ["N", 0.3333, 0.6667, 0.4156], ["N", 0.3333, 0.1667, 0.4156], ["N", 0.5, 0.5, 0.4156], ["N", 0.6667, 0.8333, 0.4156], ["N", 0.5, 0.0, 0.4156], ["N", 0.6667, 0.3333, 0.4156], ["N", 0.8333, 0.6667, 0.4156], ["N", 0.8333, 0.1667, 0.4156], ["Ga", 0.0, 0.5, 0.3742], ["Ga", 0.1667, 0.8333, 0.3742], ["Ga", 0.0, 0.0, 0.3742], ["Ga", 0.1667, 0.3333, 0.3742], ["Ga", 0.3333, 0.6667, 0.3742], ["Ga", 0.3333, 0.1667, 0.3742], ["Ga", 0.5, 0.5, 0.3742], ["Ga", 0.6667, 0.8333, 0.3742], ["Ga", 0.5, 0.0, 0.3742], ["Ga", 0.6667, 0.3333, 0.3742], ["Ga", 0.8333, 0.6667, 0.3742], ["Ga", 0.8333, 0.1667, 0.3742], ["N", 0.1667, 0.6667, 0.3606], ["N", 0.3333, 1.0, 0.3606], ["N", 0.1667, 0.1667, 0.3606], ["N", 0.3333, 0.5, 0.3606], ["N", 0.5, 0.8333, 0.3606], ["N", 0.5, 0.3333, 0.3606], ["N", 0.6667, 0.6667, 0.3606], ["N", 0.8333, 1.0, 0.3606], ["N", 0.6667, 0.1667, 0.3606], ["N", 0.8333, 0.5, 0.3606], ["N", 0.0, 0.8333, 0.3606], ["N", 1.0, 0.3333, 0.3606], ["H", 0.3333, 1.0, 0.339], ["H", 0.1667, 0.1667, 0.339], ["H", 0.3333, 0.5, 0.339], ["H", 0.5, 0.8333, 0.339], ["H", 0.6667, 0.6667, 0.339], ["H", 0.6667, 0.1667, 0.339], ["H", 0.8333, 0.5, 0.339], ["H", 0.0, 0.8333, 0.339], ["H", 1.0, 0.3333, 0.339], ["Ga", 0.0042, 0.5034, 0.0007], ["Ga", 0.165, 0.8405, 0.9991], ["Ga", 0.9982, 0.0057, 0.0012], ["Ga", 0.1627, 0.3326, 0.9985], ["Ga", 0.3343, 0.6692, 0.9963], ["Ga", 0.3308, 0.1705, 0.9994], ["Ga", 0.5035, 0.5016, 0.9995], ["Ga", 0.6626, 0.8317, 0.9991], ["Ga", 0.4941, 0.9981, 0.999], ["Ga", 0.6611, 0.3313, 0.9993], ["Ga", 0.8333, 0.6698, 0.0026], ["Ga", 0.8298, 0.1677, 0.008], ["N", 0.1701, 0.6736, 0.0126], ["N", 0.3317, 0.003, 0.0137], ["N", 0.1648, 0.17, 0.0139], ["N", 0.3321, 0.5008, 0.0118], ["N", 0.498, 0.8344, 0.0129], ["N", 0.4991, 0.3349, 0.0141], ["N", 0.666, 0.6693, 0.0142], ["N", 0.8288, 0.9993, 0.0145], ["N", 0.6614, 0.165, 0.0139], ["N", 0.8316, 0.4986, 0.0139], ["N", 0.9991, 0.8392, 0.014], ["N", 0.9994, 0.3339, 0.0145], ["Ga", 0.1687, 0.6688, 0.0541], ["Ga", 0.3329, 0.0004, 0.0545], ["Ga", 0.1674, 0.1679, 0.0548], ["Ga", 0.3335, 0.5007, 0.0537], ["Ga", 0.4991, 0.8331, 0.0541], ["Ga", 0.4996, 0.3337, 0.0548], ["Ga", 0.6659, 0.6666, 0.0551], ["Ga", 0.8324, 0.9977, 0.0559], ["Ga", 0.6634, 0.1663, 0.0557], ["Ga", 0.8327, 0.499, 0.0549], ["Ga", 0.0008, 0.8342, 0.0552], ["Ga", 0.0023, 0.3352, 0.0559], ["N", 0.0, 0.5, 0.0686], ["N", 0.1667, 0.8333, 0.0686], ["N", 0.0, 0.0, 0.0686], ["N", 0.1667, 0.3333, 0.0686], ["N", 0.3333, 0.6667, 0.0686], ["N", 0.3333, 0.1667, 0.0686], ["N", 0.5, 0.5, 0.0686], ["N", 0.6667, 0.8333, 0.0686], ["N", 0.5, 0.0, 0.0686], ["N", 0.6667, 0.3333, 0.0686], ["N", 0.8333, 0.6667, 0.0686], ["N", 0.8333, 0.1667, 0.0686], ["Ga", 0.0, 0.5, 0.11], ["Ga", 0.1667, 0.8333, 0.11], ["Ga", 0.0, 0.0, 0.11], ["Ga", 0.1667, 0.3333, 0.11], ["Ga", 0.3333, 0.6667, 0.11], ["Ga", 0.3333, 0.1667, 0.11], ["Ga", 0.5, 0.5, 0.11], ["Ga", 0.6667, 0.8333, 0.11], ["Ga", 0.5, 0.0, 0.11], ["Ga", 0.6667, 0.3333, 0.11], ["Ga", 0.8333, 0.6667, 0.11], ["Ga", 0.8333, 0.1667, 0.11], ["N", 0.1667, 0.6667, 0.1236], ["N", 0.3333, 1.0, 0.1236], ["N", 0.1667, 0.1667, 0.1236], ["N", 0.3333, 0.5, 0.1236], ["N", 0.5, 0.8333, 0.1236], ["N", 0.5, 0.3333, 0.1236], ["N", 0.6667, 0.6667, 0.1236], ["N", 0.8333, 1.0, 0.1236], ["N", 0.6667, 0.1667, 0.1236], ["N", 0.8333, 0.5, 0.1236], ["N", 0.0, 0.8333, 0.1236], ["N", 1.0, 0.3333, 0.1236], ["Ga", 0.1667, 0.6667, 0.165], ["Ga", 0.3333, 1.0, 0.165], ["Ga", 0.1667, 0.1667, 0.165], ["Ga", 0.3333, 0.5, 0.165], ["Ga", 0.5, 0.8333, 0.165], ["Ga", 0.5, 0.3333, 0.165], ["Ga", 0.6667, 0.6667, 0.165], ["Ga", 0.8333, 1.0, 0.165], ["Ga", 0.6667, 0.1667, 0.165], ["Ga", 0.8333, 0.5, 0.165], ["Ga", 0.0, 0.8333, 0.165], ["Ga", 1.0, 0.3333, 0.165], ["N", 0.0, 0.5, 0.1786], ["N", 0.1667, 0.8333, 0.1786], ["N", 0.0, 0.0, 0.1786], ["N", 0.1667, 0.3333, 0.1786], ["N", 0.3333, 0.6667, 0.1786], ["N", 0.3333, 0.1667, 0.1786], ["N", 0.5, 0.5, 0.1786], ["N", 0.6667, 0.8333, 0.1786], ["N", 0.5, 0.0, 0.1786], ["N", 0.6667, 0.3333, 0.1786], ["N", 0.8333, 0.6667, 0.1786], ["N", 0.8333, 0.1667, 0.1786], ["Ga", 0.0, 0.5, 0.22], ["Ga", 0.1667, 0.8333, 0.22], ["Ga", 0.0, 0.0, 0.22], ["Ga", 0.1667, 0.3333, 0.22], ["Ga", 0.3333, 0.6667, 0.22], ["Ga", 0.3333, 0.1667, 0.22], ["Ga", 0.5, 0.5, 0.22], ["Ga", 0.6667, 0.8333, 0.22], ["Ga", 0.5, 0.0, 0.22], ["Ga", 0.6667, 0.3333, 0.22], ["Ga", 0.8333, 0.6667, 0.22], ["Ga", 0.8333, 0.1667, 0.22], ["N", 0.1667, 0.6667, 0.2336], ["N", 0.3333, 1.0, 0.2336], ["N", 0.1667, 0.1667, 0.2336], ["N", 0.3333, 0.5, 0.2336], ["N", 0.5, 0.8333, 0.2336], ["N", 0.5, 0.3333, 0.2336], ["N", 0.6667, 0.6667, 0.2336], ["N", 0.8333, 1.0, 0.2336], ["N", 0.6667, 0.1667, 0.2336], ["N", 0.8333, 0.5, 0.2336], ["N", 0.0, 0.8333, 0.2336], ["N", 1.0, 0.3333, 0.2336], ["H", 0.3333, 1.0, 0.2552], ["H", 0.1667, 0.1667, 0.2552], ["H", 0.3333, 0.5, 0.2552], ["H", 0.5, 0.8333, 0.2552], ["H", 0.6667, 0.6667, 0.2552], ["H", 0.6667, 0.1667, 0.2552], ["H", 0.8333, 0.5, 0.2552], ["H", 0.0, 0.8333, 0.2552], ["H", 1.0, 0.3333, 0.2552], ["O", 0.0517, 0.3784, 0.7445], ["La", 0.3999, 0.7124, 0.8687], ["La", 0.7741, 0.8418, 0.8663], ["O", 0.8706, 0.5172, 0.9149], ["La", 0.2674, 0.0006, 0.8582], ["O", 0.8702, 0.9357, 0.7289], ["O", 0.1118, 0.8268, 0.8914], ["O", 0.4217, 0.867, 0.9056], ["N", 0.7853, 0.4125, 0.6966], ["Ti", 0.5061, 0.8096, 0.9358], ["N", 0.536, 0.281, 0.7406], ["O", 0.5246, 0.512, 0.9608], ["N", 0.0588, 0.5013, 0.6371], ["O", 0.6613, 0.5647, 0.7159], ["Ti", 0.1733, 0.3889, 0.8735], ["La", 0.1713, 0.7067, 0.9299], ["O", 0.1256, 0.3829, 0.836], ["La", 0.2469, 0.9095, 0.658], ["O", 0.5725, 0.6859, 0.8392], ["N", 0.8709, 0.5264, 0.7561], ["N", 0.2743, 0.1047, 0.6329], ["La", 0.358, 0.9557, 0.7287], ["O", 0.1504, 0.8604, 0.9603], ["La", 0.5465, 0.9421, 0.8097], ["Ti", 0.3717, 0.6629, 0.7303], ["O", 0.3748, 0.6938, 0.7972], ["O", 0.3561, 0.4416, 0.8804], ["O", 0.4081, 0.541, 0.7519], ["O", 0.4219, 0.1343, 0.9081], ["La", 0.4098, 0.2112, 0.786], ["O", 0.8512, 0.6875, 0.6336], ["Ti", 0.8481, 0.5882, 0.7924], ["O", 0.6839, 0.9049, 0.7756], ["O", 0.8021, 0.3245, 0.8623], ["O", 0.9843, 0.0363, 0.9627], ["Ti", 0.8229, 0.9745, 0.9404], ["La", 0.0312, 0.1808, 0.7205], ["N", 0.5277, 0.696, 0.9094], ["O", 0.1182, 0.7886, 0.6985], ["N", 0.7191, 0.1905, 0.8086], ["O", 0.4084, 0.4123, 0.8073], ["La", 0.3403, 0.4613, 0.9342], ["La", 0.7004, 0.6472, 0.9267], ["N", 0.3319, 0.1777, 0.9597], ["La", 0.1397, 0.0161, 0.9303], ["O", 0.6611, 0.3261, 0.6371], ["La", 0.0519, 0.5284, 0.707], ["La", 0.9699, 0.3169, 0.9274], ["O", 0.9735, 0.1927, 0.79], ["O", 0.7489, 0.6149, 0.8742], ["O", 0.9316, 0.9858, 0.835], ["Ti", 0.7062, 0.4366, 0.7294], ["La", 0.9013, 0.1797, 0.8366], ["O", 0.8298, 0.175, 0.6342], ["La", 0.5299, 0.4591, 0.851], ["La", 0.3424, 0.5665, 0.652], ["N", 0.3489, 0.6759, 0.9559], ["La", 0.2101, 0.7791, 0.7914], ["N", 0.1694, 0.3152, 0.6351], ["La", 0.9407, 0.7666, 0.7285], ["La", 0.2065, 0.4045, 0.786], ["O", 0.2216, 0.2261, 0.759], ["La", 0.827, 0.2751, 0.7646], ["Ti", 0.6994, 0.9344, 0.7372], ["O", 0.9982, 0.6486, 0.8175], ["O", 0.4852, 0.0102, 0.9599], ["Ti", 0.4804, 0.1677, 0.9457], ["N", 0.1503, 0.5225, 0.8931], ["O", 0.2103, 0.0253, 0.8132], ["O", 0.072, 0.2287, 0.8933], ["N", 0.6701, 0.8367, 0.9591], ["N", 0.2869, 0.5548, 0.699], ["La", 0.3986, 0.3788, 0.7173], ["O", 0.499, 0.2028, 0.8442], ["O", 0.7661, 0.1174, 0.7275], ["Ti", 0.0057, 0.3212, 0.6466], ["O", 0.4459, 0.0344, 0.6842], ["O", 0.9766, 0.2978, 0.6848], ["O", 0.8249, 0.7361, 0.7825], ["O", 0.3371, 0.8605, 0.8404], ["Ti", 0.2679, 0.2403, 0.6558], ["La", 0.6891, 0.5257, 0.6616], ["N", 0.7663, 0.0896, 0.9236], ["N", 0.0004, 0.4977, 0.9613], ["O", 0.1398, 0.3315, 0.9598], ["O", 0.8733, 0.8842, 0.9137], ["N", 0.5249, 0.8386, 0.7217], ["N", 0.4289, 0.4086, 0.6652], ["O", 0.2382, 0.7041, 0.743], ["O", 0.2007, 0.1742, 0.6921], ["O", 0.5575, 0.6612, 0.6244], ["O", 0.842, 0.6562, 0.9639], ["La", 0.5692, 0.6497, 0.7888], ["O", 0.6563, 0.9735, 0.8571], ["Ti", 0.8364, 0.4912, 0.9522], ["La", 0.0113, 0.9913, 0.789], ["La", 0.6863, 0.1938, 0.675], ["N", 0.6631, 0.3222, 0.9586], ["O", 0.4184, 0.9938, 0.7775], ["Ti", 0.6828, 0.2976, 0.8317], ["La", 0.6102, 0.0948, 0.8915], ["La", 0.9458, 0.588, 0.8683], ["N", 0.6931, 0.4522, 0.8122], ["O", 0.1206, 0.8879, 0.7578], ["N", 0.3343, 0.8264, 0.6203]]}, "definitions": "The barrier for holes is the channel's valence edge less the insulator's, and that for electrons is the insulator's conduction edge less the channel's. By our own rule, the glass's valence edge passes over one filled level for every 20 anions, which in oxides usually puts it 0.2 to 0.7 eV under the highest, and with nitrogen can put it further. Its conduction edge passes over up to as many empty levels that are spread over fewer than ten atoms.", "run_times": ["r²SCAN and HSE06 on the channel's crystal (4 atoms): 11 s on 16 vCPUs (Intel Xeon).", "melt, quench and vibrations of the glass with PET-MAD, 6 runs (97 atoms): 1,618 to 2,582 s each on 4 vCPUs (AMD EPYC).", "r²SCAN relaxation of the glass in the DFT code, 6 runs (97 atoms): 433 to 887 s each on 16 vCPUs (AMD EPYC, Intel Xeon).", "levels of the glass in the DFT code, once with HSE06 and twice with dielectric-dependent PBE0, 6 runs (97 atoms): 292 to 486 s each on 16 vCPUs (AMD EPYC, Intel Xeon).", "melt and quench of the insulator on the channel with PET-MAD, 10 runs (273 atoms): 710 to 1,673 s each on 16 vCPUs (AMD EPYC, Intel Xeon).", "r²SCAN relaxation of the stack in the DFT code, 10 runs (363 atoms): 516 to 1,423 s each on 16 vCPUs (AMD EPYC, Intel Xeon)."]}